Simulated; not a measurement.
{"material": "amorphous SiO₂/largely crystalline HfO₂ with an oxide layer of 75% Li and 25% Ca", "family": "dipole layers between amorphous silica and largely crystalline hafnia", "design": {"dopant": "Li", "codopant": "Ca", "share": 25}, "added_cations_1e14_per_cm2": {"Ca": 1.81, "Li": 5.44}, "method": "Learned potentials made this structure. NEP89 quenched the two films, and PET-MAD relaxed them, and then, with every mass set to 25 u, melted the middle of the stack at 5000 K, held it at 3200 K for 4.5 ps, cooled it to 1400 K in 9 ps and then to 100 K, and relaxed it. r²SCAN at 500 eV (PAW, Γ point, dipole correction) then relaxed it for up to 12 steps, towards 0.12 eV/Å. Atoms tagged 0 stayed where the potentials put them, and those tagged 2 moved as one body. The undoped stacks' and crystalline oxides' values were calculated beforehand in the DFT code, with the same PAW files. A threshold shift is the vacuum step of a blank, which is the same stack with a layer of HfO₂, less this stack's.", "check_against_measurements": "This method missed its check: for six elements, differences between mean shifts were 0.32 V off, where 0.25 was allowed and predicting no change gives 0.44. That supports a large change's direction, and not its size. The other quantities are unchecked. No measured shift was compared for Ca. No measured shift was compared for Li.", "limits": "There is no silicon channel, gate metal or fixed charge, and the layer was put at the interface by hand. The potentials have no explicit long-range electrostatics. PET-MAD's energies favour large dipoles more than r²SCAN's do, so it probably exaggerates differences between layers. The slab's free faces can set its gap. The melt's height is fixed by an assumed volume for each oxide, which the added thickness mostly repeats.", "note": "This is one small glass. Its step scatters from glass to glass by 0.6 to 1.2 V, depending on the layer, so only the mean of many is a prediction. A state's shares are as the DFT code divides it among the atoms, and another division would give other shares.", "zero_of_the_shifts": "The blank only adds HfO₂ to HfO₂, which should shift nothing, yet its vacuum step lies 0.26 ± 0.05 V from that of the stack with no layer, for an unknown cause. So the zero of these shifts is unsure by about that much, and those from the blank were mostly more negative than the measured ones.", "threshold_shift_of_all_cells_V": {"mean": -0.872, "standard_error": 0.086, "cells": 127, "mean_from_the_stack_with_no_layer": -0.613}, "r2SCAN": {"vacuum_step_hafnia_less_silica_eV": 0.3, "slab_gap_eV": 3.671, "highest_filled_state_shares": {"O": 0.94, "Si": 0.0, "Hf": 0.04, "Ca": 0.0, "Li": 0.02}, "lowest_empty_state_shares": {"O": 0.67, "Si": 0.24, "Hf": 0.01, "Ca": 0.02, "Li": 0.06}, "threshold_shift_V": -1.893, "largest_force_left_eV_per_angstrom": 0.115, "dopants": {"Ca": {"effective_coordination_number": 5.2, "oxygen_bond_angstrom": 2.349, "share_of_its_oxygens_on_Si": 0.67, "share_of_its_oxygens_on_Hf": 0.58}, "Li": {"effective_coordination_number": 2.69, "oxygen_bond_angstrom": 1.882, "share_of_its_oxygens_on_Si": 0.57, "share_of_its_oxygens_on_Hf": 0.5}}, "Si_O_Si_bridges": 44, "oxygens_on_one_Si": 10, "O_O_bonds": 0}, "structure_from_the_learned_potentials": {"cell_angstrom": [10.5, 10.5, 28.0], "elements": "O O O Si O O Si O O Si Si Si O O Si Si O Si O Si O Si Si Si O O Si O Si O O O Si Si O O Si O O Si O O Si O O O O O O O O O O Si O Si Si O O Si O O O O O O O O Si O O O O O O O Hf Hf Hf Hf Hf Hf O Hf O Hf O O O O Hf O Hf O O O Hf O O Hf O O O O O O Hf Hf O O O O Hf Hf O O O O O O O O O O Hf O O O O O Hf Hf Hf Hf O Hf O Hf O O O O O Hf Ca Li O O O O Li Li Ca Li Li Li O", "tags": "1001000010000011101111011111001000101000010000101111001100011000011101012112222121111112122211222211221111112121212121112122212122112222121212211111111111111", "positions_angstrom": [[1.506, 10.326, 13.158], [1.394, 6.51, 7.666], [8.62, 4.161, 5.409], [0.71, 6.306, 11.226], [8.257, 10.079, 8.948], [5.277, 7.773, 5.88], [3.845, 8.242, 6.448], [9.301, 0.424, 6.847], [4.769, 8.375, 10.351], [4.896, 7.31, 9.159], [1.675, 0.043, 9.034], [8.517, 4.153, 8.536], [9.757, 8.275, 7.58], [2.667, 0.768, 7.997], [8.117, 9.773, 10.572], [7.003, 2.205, 11.29], [5.67, 2.351, 12.235], [6.628, 7.547, 6.734], [4.565, 5.854, 9.834], [1.689, 0.961, 12.022], [4.028, 2.285, 10.15], [0.144, 7.591, 14.117], [4.367, 3.67, 6.451], [5.56, 8.409, 11.948], [0.36, 1.775, 11.862], [10.36, 4.912, 11.4], [8.745, 4.683, 11.447], [0.594, 7.075, 12.638], [2.022, 5.938, 6.283], [6.277, 7.185, 8.301], [9.606, 9.744, 11.098], [3.202, 4.806, 6.317], [3.911, 0.792, 6.986], [8.727, 9.536, 7.498], [6.534, 2.553, 9.774], [3.847, 7.892, 8.052], [1.444, 10.099, 14.939], [3.892, 2.138, 6.028], [4.679, 3.568, 8.041], [0.535, 7.675, 8.386], [0.061, 2.708, 6.577], [8.218, 3.157, 11.793], [7.195, 4.681, 6.079], [7.486, 8.92, 6.666], [1.434, 8.998, 8.63], [0.747, 5.16, 5.566], [6.813, 7.077, 18.369], [3.81, 9.864, 6.206], [0.191, 7.08, 9.886], [7.61, 0.719, 11.333], [6.414, 8.109, 13.386], [3.052, 1.833, 12.499], [7.202, 4.192, 7.617], [10.064, 4.243, 6.228], [8.063, 5.686, 12.476], [3.882, 5.806, 11.315], [5.148, 2.332, 8.969], [7.341, 6.294, 6.018], [0.371, 0.977, 8.833], [4.164, 2.701, 11.696], [2.135, 0.154, 10.602], [2.702, 7.331, 5.694], [9.688, 4.899, 7.68], [8.979, 2.593, 8.653], [5.714, 4.137, 5.601], [2.302, 6.051, 11.071], [3.926, 4.29, 12.014], [8.248, 4.894, 9.919], [9.943, 1.676, 7.702], [4.582, 9.568, 12.498], [5.21, 1.019, 7.982], [7.043, 8.696, 11.081], [10.093, 0.864, 22.591], [4.649, 6.839, 12.292], [10.146, 4.445, 18.911], [1.344, 3.257, 20.576], [3.096, 4.674, 21.057], [1.344, 2.012, 22.163], [8.349, 7.256, 22.166], [10.19, 5.616, 17.08], [6.596, 4.675, 21.056], [8.37, 3.012, 18.42], [2.951, 1.873, 18.205], [8.255, 8.45, 18.517], [1.327, 6.906, 16.949], [3.475, 0.164, 17.134], [3.003, 7.176, 18.71], [8.355, 8.506, 20.584], [6.843, 6.345, 15.382], [1.345, 5.785, 20.776], [10.096, 9.92, 21.069], [1.347, 8.506, 20.583], [1.393, 3.113, 18.518], [0.056, 0.474, 15.132], [10.099, 8.553, 22.546], [3.095, 8.554, 22.539], [8.345, 2.009, 22.161], [3.093, 3.307, 22.532], [9.31, 8.511, 13.853], [6.526, 5.421, 17.166], [10.094, 3.305, 22.537], [4.844, 0.536, 20.773], [10.083, 9.695, 18.897], [8.397, 9.477, 16.838], [6.511, 9.54, 18.973], [9.834, 7.155, 18.314], [4.881, 8.073, 18.483], [2.914, 5.69, 17.138], [4.847, 5.789, 20.768], [4.575, 9.006, 16.747], [6.592, 3.306, 22.527], [3.141, 4.368, 18.83], [3.093, 9.923, 21.066], [7.919, 7.002, 13.933], [3.1, 6.112, 22.585], [6.726, 1.932, 18.874], [8.347, 0.532, 20.777], [6.622, 4.406, 18.956], [2.91, 0.277, 15.169], [5.133, 1.225, 17.011], [3.094, 0.866, 22.588], [8.421, 4.551, 16.945], [1.343, 0.534, 20.778], [4.842, 3.262, 20.573], [6.594, 9.923, 21.065], [9.926, 6.399, 15.009], [6.596, 6.112, 22.584], [1.349, 9.859, 16.898], [8.351, 3.257, 20.575], [8.347, 5.785, 20.773], [9.783, 0.37, 17.043], [4.982, 2.795, 18.434], [4.843, 2.012, 22.157], [4.848, 7.258, 22.163], [10.096, 6.11, 22.589], [10.096, 4.672, 21.061], [8.256, 1.702, 16.79], [1.347, 7.257, 22.168], [4.786, 6.458, 17.164], [6.598, 8.554, 22.537], [3.108, 9.66, 18.912], [4.846, 8.511, 20.581], [6.592, 0.866, 22.586], [1.328, 8.364, 18.408], [4.701, 7.431, 14.931], [3.193, 4.502, 13.984], [5.394, 3.802, 16.746], [3.262, 5.731, 15.19], [1.333, 8.46, 14.756], [1.265, 4.282, 16.867], [3.295, 9.232, 11.226], [3.935, 0.29, 13.615], [9.519, 0.201, 13.111], [9.837, 1.272, 10.456], [6.734, 0.422, 17.705], [6.462, 2.242, 16.098], [10.263, 1.908, 18.343]]}, "structure_after_r2SCAN": {"cell_angstrom": [10.5, 10.5, 28.0], "elements": "O O O Si O O Si O O Si Si Si O O Si Si O Si O Si O Si Si Si O O Si O Si O O O Si Si O O Si O O Si O O Si O O O O O O O O O O Si O Si Si O O Si O O O O O O O O Si O O O O O O O Hf Hf Hf Hf Hf Hf O Hf O Hf O O O O Hf O Hf O O O Hf O O Hf O O O O O O Hf Hf O O O O Hf Hf O O O O O O O O O O Hf O O O O O Hf Hf Hf Hf O Hf O Hf O O O O O Hf Ca Li O O O O Li Li Ca Li Li Li O", "tags": "1001000010000011101111011111001000101000010000101111001100011000011101012112222121111112122211222211221111112121212121112122212122112222121212211111111111111", "positions_angstrom": [[1.652, 10.268, 13.112], [1.394, 6.51, 7.666], [8.62, 4.161, 5.409], [0.752, 6.259, 11.182], [8.257, 10.079, 8.948], [5.277, 7.773, 5.88], [3.845, 8.242, 6.448], [9.301, 0.424, 6.847], [4.79, 8.381, 10.337], [4.896, 7.31, 9.159], [1.675, 0.043, 9.034], [8.517, 4.153, 8.536], [9.757, 8.275, 7.58], [2.667, 0.768, 7.997], [8.151, 9.762, 10.57], [7.037, 2.183, 11.263], [5.715, 2.35, 12.217], [6.628, 7.547, 6.734], [4.596, 5.849, 9.822], [1.764, 0.942, 12.026], [4.04, 2.299, 10.15], [0.275, 7.559, 14.084], [4.367, 3.67, 6.451], [5.638, 8.398, 11.92], [0.421, 1.741, 11.884], [10.424, 4.845, 11.313], [8.807, 4.651, 11.416], [0.627, 7.031, 12.578], [2.022, 5.938, 6.283], [6.277, 7.185, 8.301], [9.644, 9.757, 11.082], [3.202, 4.806, 6.317], [3.911, 0.792, 6.986], [8.727, 9.536, 7.498], [6.548, 2.538, 9.752], [3.847, 7.892, 8.052], [1.636, 10.022, 14.926], [3.892, 2.138, 6.028], [4.679, 3.568, 8.041], [0.535, 7.675, 8.386], [0.061, 2.708, 6.577], [8.274, 3.123, 11.735], [7.195, 4.681, 6.079], [7.486, 8.92, 6.666], [1.434, 8.998, 8.63], [0.747, 5.16, 5.566], [7.063, 7.004, 18.254], [3.81, 9.864, 6.206], [0.2, 7.053, 9.864], [7.62, 0.695, 11.315], [6.531, 8.053, 13.32], [3.103, 1.851, 12.496], [7.202, 4.192, 7.617], [10.064, 4.243, 6.228], [8.174, 5.656, 12.458], [3.918, 5.808, 11.307], [5.148, 2.332, 8.969], [7.341, 6.294, 6.018], [0.371, 0.977, 8.833], [4.209, 2.715, 11.694], [2.186, 0.164, 10.577], [2.702, 7.331, 5.694], [9.688, 4.899, 7.68], [8.979, 2.593, 8.653], [5.714, 4.137, 5.601], [2.341, 6.016, 11.021], [3.98, 4.298, 12.007], [8.247, 4.902, 9.909], [9.943, 1.676, 7.702], [4.728, 9.613, 12.461], [5.21, 1.019, 7.982], [7.089, 8.655, 11.015], [10.342, 0.784, 22.505], [4.681, 6.856, 12.265], [10.395, 4.379, 18.823], [1.593, 3.177, 20.489], [3.345, 4.594, 20.97], [1.592, 1.932, 22.077], [8.598, 7.176, 22.08], [10.418, 5.538, 17.026], [6.845, 4.595, 20.97], [8.601, 2.94, 18.338], [3.182, 1.797, 18.109], [8.495, 8.371, 18.438], [1.548, 6.835, 16.878], [3.715, 0.094, 17.047], [3.238, 7.104, 18.633], [8.604, 8.426, 20.498], [7.022, 6.289, 15.312], [1.594, 5.705, 20.69], [10.345, 9.84, 20.983], [1.596, 8.426, 20.497], [1.634, 3.03, 18.438], [0.256, 0.424, 15.086], [10.348, 8.473, 22.46], [3.344, 8.475, 22.453], [8.594, 1.929, 22.075], [3.342, 3.227, 22.445], [9.455, 8.51, 13.854], [6.75, 5.335, 17.086], [10.343, 3.225, 22.45], [5.093, 0.456, 20.686], [10.326, 9.627, 18.805], [8.633, 9.401, 16.751], [6.75, 9.464, 18.881], [10.068, 7.079, 18.25], [5.13, 8.002, 18.401], [3.138, 5.618, 17.089], [5.096, 5.709, 20.682], [4.804, 8.928, 16.658], [6.842, 3.226, 22.441], [3.38, 4.286, 18.752], [3.342, 9.843, 20.979], [8.061, 6.991, 13.893], [3.349, 6.032, 22.498], [6.966, 1.861, 18.786], [8.596, 0.453, 20.691], [6.85, 4.33, 18.869], [3.099, 0.227, 15.101], [5.373, 1.141, 16.927], [3.344, 0.786, 22.501], [8.651, 4.485, 16.863], [1.592, 0.454, 20.692], [5.091, 3.182, 20.487], [6.843, 9.844, 20.979], [10.072, 6.359, 14.959], [6.846, 6.032, 22.498], [1.572, 9.764, 16.785], [8.6, 3.177, 20.489], [8.596, 5.706, 20.686], [10.004, 0.299, 16.994], [5.216, 2.713, 18.356], [5.092, 1.932, 22.071], [5.097, 7.179, 22.077], [10.344, 6.03, 22.503], [10.345, 4.592, 20.975], [8.488, 1.64, 16.704], [1.596, 7.177, 22.081], [5.013, 6.377, 17.1], [6.847, 8.474, 22.45], [3.343, 9.59, 18.813], [5.095, 8.431, 20.494], [6.841, 0.786, 22.499], [1.566, 8.282, 18.332], [4.872, 7.352, 14.907], [3.185, 4.4, 13.989], [5.616, 3.719, 16.661], [3.456, 5.657, 15.133], [1.518, 8.388, 14.663], [1.501, 4.206, 16.786], [3.366, 9.271, 11.272], [4.108, 0.326, 13.581], [9.629, 0.165, 13.142], [9.87, 1.269, 10.493], [6.967, 0.346, 17.623], [6.687, 2.174, 16.038], [10.499, 1.845, 18.266]]}, "run_times": ["melt and quench of 2 cells with the learned potential PET-MAD, 64 runs (157 atoms): 1,968 to 5,883 s each on 4 vCPUs (AMD EPYC, Intel Xeon).", "r²SCAN relaxation, 127 runs (157 atoms): 94 to 970 s each on 16 vCPUs (AMD EPYC, Intel Xeon).", "HSE06 single point, 4 runs (157 atoms): 369 to 795 s each on 16 vCPUs (AMD EPYC, Intel Xeon)."]}